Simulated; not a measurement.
{"formula": "K2ZnSiTe4", "space_group": "I-42m", "property": "relaxed structure and formation energy", "method": {"name": "r²SCAN+rVV10", "program": "dft"}, "notes": ["A learned potential took the relaxation's first steps, and DFT finished it. No distortion of lower symmetry was looked for, except any that an order of spins or orbitals brings, so the crystal may be unstable against one.", "The values with spin–orbit coupling rest on a further run, with no atom moved. All the others leave it out.", "The hull is built from a list of measured and predicted phases of these elements, in the same method. Most of those were relaxed by a learned potential and then loosely by DFT, which in a few left the potential's cell as it was.", "The formation energy is relative to bcc K, hcp Zn, diamond Si and trigonal Te.", "Our list of phases has no other structure of this formula, so none was compared.", "Without spin–orbit coupling, a narrow gap in r²SCAN+rVV10 of a compound of Sb, Te, Hg or Tl can be too wide as well as too narrow.", "With spin–orbit coupling a gap in r²SCAN+rVV10 is usually too narrow, so it needn't be nearer the real one than the gap without."], "structure": {"cell": {"a": 8.49, "c": 6.897}, "sites": [["K", "4c", 0, 0.5, 0], ["Zn", "2a", 0, 0, 0], ["Si", "2b", 0, 0, 0.5], ["Te", "8i", 0.1634, 0.1634, 0.2659]], "relaxed_in": "r²SCAN+rVV10", "before_relaxation": {"source": "a calculated one, made by putting other elements into a structure from the Materials Project or the Crystallography Open Database and relaxing it with the learned potential PET-OMat", "space_group": "I-42m", "cell": {"a": 8.677, "c": 7.019}, "sites": [["K", "4c", 0, 0.5, 0], ["Zn", "2a", 0, 0, 0], ["Si", "2b", 0, 0, 0.5], ["Te", "8i", 0.1603, 0.1603, 0.2666]]}}, "values": {"formation_energy_eV_per_atom": -0.736, "energy_above_hull_meV_per_atom": 0, "cohesive_energy_eV_per_atom": 3.03, "band_gap_eV": 1.18, "gap_is_direct": false, "least_direct_gap_eV": 1.33, "density_g_per_cm3": 4.56, "volume_Å3_per_atom": 31.07, "magnetic_order": "none", "formation_energy_with_spin_orbit_eV_per_atom": -0.73, "band_gap_with_spin_orbit_eV": 1.03, "least_direct_gap_with_spin_orbit_eV": 1.32, "dimensions_of_bonding": 3, "is_polar": false, "nearest_neighbours_Å": {"Si–Te": 2.54, "Zn–Te": 2.69, "K–K": 3.45}, "neighbours": {"K": "2 K at 3.45 Å and 8 Te (4 at 3.56 and 4 at 3.67 Å)", "Zn": "4 Te at 2.69 Å [ZnTe₄ tetrahedron, angles 94 to 118°]", "Si": "4 Te at 2.54 Å [SiTe₄ tetrahedron, angles 101 to 114°]", "Te": "1 Si at 2.54 Å, 1 Zn at 2.69 Å (Si–Te–Zn 83°) and 4 K (2 at 3.56 and 2 at 3.67 Å)"}, "shortest_distances_of_other_pairs_Å": {"Zn–Si": 3.45}, "lowest_mixture_of_other_formulas": [{"formula": "K3SiTe3", "space_group": "C2/m", "share_of_atoms": 0.35, "formation_energy_eV_per_atom": -0.974, "structure_is_from": "the Materials Project"}, {"formula": "ZnTe", "space_group": "F-43m", "share_of_atoms": 0.25, "formation_energy_eV_per_atom": -0.534, "structure_is_from": "the Materials Project"}, {"formula": "K2Si2Te5", "space_group": "C2/c", "share_of_atoms": 0.225, "formation_energy_eV_per_atom": -0.562, "structure_is_by_analogy": true}, {"formula": "K2SiTe4", "space_group": "P2_1/c", "share_of_atoms": 0.175, "formation_energy_eV_per_atom": -0.691, "structure_is_by_analogy": true}], "energy_above_that_mixture_meV_per_atom": -15}, "notes_on_the_results": {"notes": ["Through its 4 Te, Zn shares edges with 2 Si. Through its 4 Te, Si shares edges with 2 Zn. That count leaves out K.", "The relaxed crystal is itself among the listed phases, one from Alexandria.", "No moments survive from a start with parallel spins.", "The band gap is indirect, from a point near k = (0.25, 0.25, 0) to the zone-boundary point k = (1, 0, 0). The least direct gap lies at the zone-boundary point k = (1, 0, 0). Here k is in the reciprocal axes of the conventional cell."], "on_the_method": {"known_error": "On compounds with a large volume per atom in our tests, it missed measured formation enthalpies by 0.06 eV per atom and volumes by 1.7% on average. Its competing phases and elements may have used any of our builds. Put on one zero, their energies agreed within 0.13 meV per atom in nine of ten, but about one magnetic run in fifty ended in another state."}}, "run_times": {"relaxation_and_ground_state": ["The learned potential PET-MAD, first guess at the structure, which DFT may not use (8 atoms): 9 s on 4 vCPUs (Intel Xeon).", "r²SCAN+rVV10 single point, 3 runs (8 atoms): from 5 s (3×3×3 k-mesh) to 14 s (192 k-points) on 4 vCPUs (AMD EPYC), summing to 29 s.", "r²SCAN+rVV10 relaxation (8 atoms, 32 k-points, 5 steps): 12 s on 4 vCPUs (AMD EPYC).", "r²SCAN+rVV10 single point with band energies, 3 runs (8 atoms, 45 k-points): from 9 s (bands at 11 k-points) to 14 s (bands at 35 k-points) on 4 vCPUs (AMD EPYC), summing to 33 s.", "r²SCAN+rVV10+SOC single point with band energies, 2 runs (8 atoms, 3×3×3 k-mesh): 7 s (with a search for the band edges over many further k-points) and 9 s (bands at 8 k-points) on 16 vCPUs.", "Together these used 9.8 vCPU-minutes."]}}